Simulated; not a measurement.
{"formula": "HfSe", "space_group": "I4_1md", "property": "orbital make-up of the electronic states", "method": {"name": "r²SCAN, with Löwdin's projections of the states", "program": "our DFT code", "known_error": "In our tests on 61 crystals, our DFT code and VASP agreed within 0.05 eV on a centre and 1 point on a share nine times in ten, but another choice of orbitals often changes a share by 10 to 60% of itself, and typically moves a centre by 0.1 eV, or by 0.3 for an early metal's d and 0.7 for a metal's p."}, "notes": ["Our DFT code projects the states on free atoms' orbitals, made orthogonal by Löwdin's method, and our own script averages over energy, so counts and shares are approximate.", "A shell's centre is the mean energy of the middle 80% of its filled states, over all its element's atoms, and its marks are the means around their 10% and 90% points. Its count includes its share of the bonds, so a formally empty shell has one too.", "Energies are from the Fermi level, and states are counted down to −17 eV. A shell may have gaps between its marks, so its centre is a mean and needn't be a level. Weight in a distant band can pull a mark far out, and the centre too.", "Densities of states are of both spins, and are converged to about 5%, except beside narrow peaks and in dips. Those at the Fermi level are averaged over about 0.1 eV, so beside a steep edge they take in its tail.", "The rest of the states lies in shells that aren't named, such as most elements' outer s, or in no orbital, as between the atoms. Most metals' empty p shells aren't projected on, so their neighbours' counts and shares take in part of that weight.", "These states are calculated without spin–orbit coupling, which would split Hf 5d and Se 4p."], "caution": "The crystal's structure or ground state is in some doubt; see the notes after the results.", "structure": {"cell": {"a": 3.551, "c": 12.279}, "sites": [["Hf", "4a", 0, 0, 0], ["Se", "4a", 0, 0, 0.417]], "relaxed_in": "r²SCAN", "starting_structure": "a calculated one from the Alexandria database"}, "values": {"filled_shells": {"Hf 5d": {"electrons_per_atom": 3.2, "centre_eV": -3.55, "lower_mark_eV": null, "upper_mark_eV": -1.0}, "Se 4p": {"electrons_per_atom": 4.4, "centre_eV": -5.79, "lower_mark_eV": -7.7, "upper_mark_eV": -4.2}}, "states_at_the_fermi_level_per_eV_per_atom": 0.012, "mean_states_per_eV_per_atom_in_ranges_from_the_fermi_level": {"−1.5 to 0 eV": 0.4, "−0.3 to 0 eV": 0.011, "0 to 0.3 eV": 0.13, "0 to 1.5 eV": 0.54}, "shares_at_the_fermi_level_percent": {"Hf 5d": 91, "Se 4p": 3, "the rest": 6}, "states_at_the_fermi_level_per_eV_per_atom_of_its_element": {"Hf 5d": 0.022, "Se 4p": 0.001}}, "ground_state": {"method": "r²SCAN", "program": "our DFT code", "energy_above_hull_meV_per_atom": 30, "magnetic_order": "none"}, "notes_on_the_results": {"notes": ["Part of Hf 5d lies far down, among the s bands, which pull its lower mark down to −10.4 eV, so that isn't given as a value.", "Within 1.5 eV of the Fermi level the density of states, per eV and atom and averaged over about 0.1 eV, is highest (1.05) at −1.15 eV. It stays above half of that from −1.83 to −0.93 eV, which reaches beyond those 1.5 eV. Within 1.5 eV of the Fermi level it is lowest (0.006) at −0.05 eV.", "The remaining notes are on the crystal's structure and ground state.", "The crystal lies 30 meV per atom above another structure of this formula, one built by analogy with a form of ZrSe, in space group P-6m2.", "The ground state's bands, in r²SCAN, touch or overlap only slightly, and that functional can close a real gap."]}, "run_times": {"this_property": ["Our DFT code, r²SCAN single point with density of states (4 atoms, 9×9×9 k-mesh, 19×19×19 k-mesh for the density of states): 61 s on 4 vCPUs (AMD EPYC)."]}}